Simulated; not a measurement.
{"formula": "Ag2RuF6", "space_group": "P4_2/mnm", "property": "electric field gradients and quadrupole couplings", "method": {"name": "r²SCAN", "program": "dft", "known_error": "In our tests on 74 crystals, none a known magnet or with a U, 83 quadrupole couplings lay typically 10% from the measured ones, but small ones can be far off, and in four salts with nearly degenerate d orbitals Fe's Mössbauer splittings were mostly 1.6 to 3 times too large."}, "notes": ["The gradients are for atoms at rest. Vzz is the tensor's principal value of largest size. A coupling is the size of eQVzz/h, for the isotope's tabulated quadrupole moment Q (Stone, IAEA, INDC(NDS)-0833, 2021). A site's number counts its element's sites in the structure's order.", "The gradients are those of the magnetic state, whose order, uneven filling of the orbitals or slight distortion can give a site a gradient or an asymmetry that the structure's symmetry forbids. Where it makes a site's atoms differ, the largest is given. An NQR line leaves out the hyperfine field of that order, which would split it.", "The remaining notes are on the crystal's structure and ground state.", "r²SCAN can choose the wrong magnetic order, or give one to a crystal that really has none."], "caution": "The crystal's structure or ground state is in some doubt; see the notes after the results.", "structure": {"cell": {"a": 5.153, "c": 10.57}, "sites": [["Ag", "4e", 0, 0, 0.3356], ["Ru", "2a", 0, 0, 0], ["F", "4f", 0.2596, 0.2596, 0], ["F", "8j", 0.3202, 0.3202, 0.3627]], "relaxed_in": "r²SCAN", "starting_structure": "a calculated one from the Open Quantum Materials Database"}, "values": {"sites": {"Ag": {"Vzz_1e21_V_per_m2": 3.68, "asymmetry": 0.73}, "Ru": {"Vzz_1e21_V_per_m2": 20.7, "asymmetry": 0.08, "Vzz_axis": "at right angles to c (towards a neighbouring F)", "isotope": "101Ru", "quadrupole_coupling_size_MHz": 230, "highest_NQR_line_MHz": 69.0}, "F1": {"Vzz_1e21_V_per_m2": 12.6, "asymmetry": 0.29}, "F2": {"Vzz_1e21_V_per_m2": 13.5, "asymmetry": 0.09}}}, "ground_state": {"method": "r²SCAN", "program": "dft", "energy_above_hull_meV_per_atom": 0, "magnetic_order": "ferromagnetic", "kind_of_order_is_decided_in_this_method": false}, "notes_on_the_results": {"notes": ["Among the atoms of Ru, Vzz lies along 2 different directions.", "By Löwdin's projections, Ru's d orbitals hold 5.87 electrons, and dxy + dx²−y² − (dxz + dyz)/2 − dz² is +0.69, with z along the axis of Vzz. These counts move charge from anions to cations, so they compare only between sites with like neighbours, and to about 0.03 electron. A positive imbalance makes Vzz more positive, but uneven p orbitals, which aren't counted, often outweigh it.", "The remaining notes are on the crystal's structure and ground state.", "The magnetic order is undecided, since the lowest states are too close to rank with confidence.", "The gap depends on the order: in r²SCAN and on the same k-points, another state, with opposed spins and no net moment, has a gap that is 0.09 eV wider.", "Without a U, the gap in r²SCAN of a compound with moments on an open d shell can be several times too narrow.", "The ground state leaves out spin–orbit coupling, which is strong on Ru, and can change or remove the moments, and with them the order and any gap."]}, "run_times": {"this_property": ["r²SCAN single point with electric field gradients (18 atoms, 128 k-points, spin-polarised): 41 s on 4 vCPUs (AMD EPYC).", "r²SCAN single point (18 atoms, 128 k-points, spin-polarised): 45 s on 4 vCPUs (AMD EPYC).", "Together these used 5.7 vCPU-minutes."]}}